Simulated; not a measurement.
{"formula": "NaLi2PuBi2", "space_group": "P-3m1", "property": "orbital make-up of the electronic states", "method": {"name": "r²SCAN+rVV10, with Löwdin's projections of the states", "program": "our DFT code", "known_error": "In our tests on 61 crystals, our DFT code and VASP agreed within 0.05 eV on a centre and 1 point on a share nine times in ten, but another choice of orbitals often changes a share by 10 to 60% of itself, and typically moves a centre by 0.1 eV, or by 0.3 for an early metal's d and 0.7 for a metal's p."}, "notes": ["Our DFT code projects the states on free atoms' orbitals, made orthogonal by Löwdin's method, and our own script averages over energy, so counts and shares are approximate.", "A shell's centre is the mean energy of the middle 80% of its filled states, over all its element's atoms, and its marks are the means around their 10% and 90% points. Its count includes its share of the bonds, so a formally empty shell has one too.", "Energies are from the Fermi level, and states are counted down to −12 eV, or −17 for Pu 6d, Bi 6s and Bi 6p. A shell may have gaps between its marks, so its centre is a mean and needn't be a level. Weight in a distant band can pull a mark far out, and the centre too.", "In reality the 5f states of Pu are much changed by spin–orbit coupling and by correlation, which are left out, so their figures are only a rough guide.", "Densities of states are of both spins, and are converged to about 5%, except beside narrow peaks and in dips. Those at the Fermi level are averaged over about 0.1 eV, so beside a steep edge they take in its tail.", "The rest of the states lies in shells that aren't named, such as most elements' outer s, or in no orbital, as between the atoms. Most metals' empty p shells aren't projected on, so their neighbours' counts and shares take in part of that weight.", "The d shell of Pu is wide enough to take in part of the neighbours' states, so its weight in the filled states and at the Fermi level can be too high.", "These states are calculated without spin–orbit coupling, which would split Bi 6p.", "The remaining notes are on the crystal's structure and ground state.", "A partly filled 5f shell has several states in r²SCAN, and a calculation can end in one that is up to 0.1 eV per atom above the lowest, with another gap and another ranking of the magnetic orders. In our tests, r²SCAN's volumes for metals with moments on plutonium ran from 6% too small to 10% too large.", "The ground state's moments on plutonium are the spins alone, without the orbital moments that spin–orbit coupling brings. The real moments on plutonium, and their order, may be quite different, and in many such metals they vanish.", "DFT can miss strong correlation in the 5f bands of plutonium, so the real states at the Fermi level may be quite different.", "r²SCAN+rVV10 can give a metal moments that are too large, or that the real one lacks, and can choose the wrong order."], "caution": "The crystal's structure or ground state is in some doubt; see the notes after the results.", "structure": {"cell": {"a": 4.768, "c": 7.535}, "sites": [["Na", "1a", 0, 0, 0], ["Li", "2d", "1/3", "2/3", 0.1626], ["Pu", "1b", 0, 0, 0.5], ["Bi", "2d", "1/3", "2/3", 0.7418]], "relaxed_in": "r²SCAN+rVV10", "starting_structure": "a calculated one from the Alexandria database"}, "values": {"filled_shells": {"Pu 6d": {"electrons_per_atom": 2.1, "centre_eV": null, "lower_mark_eV": null, "upper_mark_eV": -1.1}, "Pu 5f": {"electrons_per_atom": 5.4, "centre_eV": -1.26, "lower_mark_eV": -2.0, "upper_mark_eV": -0.7}, "Bi 6s": {"electrons_per_atom": 1.6, "centre_eV": -10.6, "lower_mark_eV": -10.9, "upper_mark_eV": -9.7}, "Bi 6p": {"electrons_per_atom": 4.2, "centre_eV": -2.07, "lower_mark_eV": -3.4, "upper_mark_eV": -0.9}}, "states_at_the_fermi_level_per_eV_per_atom": null, "mean_states_per_eV_per_atom_in_ranges_from_the_fermi_level": {"−1.5 to 0 eV": 0.7, "−0.3 to 0 eV": 0.029, "0 to 0.3 eV": 0.91, "0 to 1.5 eV": 0.36}, "shares_at_the_fermi_level_percent": {"Pu 5f": 94, "Bi 6p": 4, "Pu 6d": 1, "the rest": 1}, "states_at_the_fermi_level_per_eV_per_atom_of_its_element": null}, "ground_state": {"method": "r²SCAN+rVV10", "program": "our DFT code", "energy_above_hull_meV_per_atom": 0, "magnetic_order": "antiferromagnetic"}, "notes_on_the_results": {"notes": ["Part of Pu 6d lies far down, among the s bands, which pull its lower mark down to −10.3 eV, and can pull its centre too, which comes out at −2.96 eV, so neither is given as a value.", "No value is given for the states at the Fermi level, since the states vary too steeply with energy there for an average to describe them.", "Within 1.5 eV of the Fermi level the density of states, per eV and atom and averaged over about 0.1 eV, is highest (1.44) at −0.85 eV. It stays above half of that from −2.28 to −0.68 eV, which reaches beyond those 1.5 eV. Within 1.5 eV of the Fermi level it is lowest (0.040) at −0.20 eV.", "The remaining notes are on the crystal's structure and ground state.", "The ground state's bands, in r²SCAN+rVV10, touch or overlap only slightly, and that functional can close a real gap."]}, "run_times": {"this_property": ["Our DFT code, r²SCAN+rVV10 single point with density of states (12 atoms, 200 k-points, 1,008-point k-mesh for the density of states, spin-polarised): 2.1 min on 16 vCPUs (Intel Xeon)."]}}